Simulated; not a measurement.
{"formula": "PtSb", "space_group": "P6_3/mmc", "property": "surface energy and work function", "of": {"face": "(1 0 -1 1)", "termination": "half a plane of Pt, with Sb at 1.26 Å beneath it as cut"}, "method": {"name": "r²SCAN on a slab", "program": "dft", "known_error": "In our r²SCAN tests, work functions were 0.2 eV too low on average and up to 0.7 (37 faces of 16 crystals), and five elements' mean surface energies within 21% of measurement; compounds' are untested."}, "notes": ["The surface stress is rough: in our test on one face of a metal, it went from 0.8 to 1.9 N/m with the mesh and the thickness.", "The cut leaves half of one plane on each side, and a face that ends in a whole plane can have very different values.", "The cut breaks 18.1 Pt–Sb (2.78 Å) and 3.6 Pt–Pt (2.76 Å) bonds per nm², for the two new faces together.", "The slab is bare and stoichiometric. A learned potential (PET-OMat) chose its cut and starting positions, from which r²SCAN relaxed it. A reconstruction may have been missed, and no other thickness was tried.", "The values leave out spin–orbit coupling."], "caution": "Some of these results are doubtful; see the notes after them.", "values": {"surface_energy_J_per_m2": 0.7, "work_function_eV": 4.63, "tensile_surface_stress_averaged_over_directions_N_per_m": 0.4, "outer_atoms_move_out_from_slab_middle_A": {"Pt": -1.55}}, "structure": {"cell": {"a": 4.179, "c": 5.528}, "sites": [["Pt", "2a", 0, 0, 0], ["Sb", "2c", "1/3", "2/3", 0.25]], "relaxed_in": "r²SCAN", "starting_structure": "a measured one from the Crystallography Open Database", "slab": {"atoms": 40, "thickness_A": 15.1, "surface_cell": {"a": 6.93, "b": 8.36, "gamma": 107.5}}}, "ground_state": {"method": "r²SCAN", "program": "dft", "energy_above_hull_meV_per_atom": 12, "magnetic_order": "none"}, "notes_on_the_results": {"notes": ["Relaxing forms new Pt–Pt bonds of 2.85 Å in place of severed ones.", "It moves Pt atoms by up to 1.8 Å, so the values are of a face that has rearranged, and may no longer end as it was cut.", "Another cut of this face gives 0.8 J/m², as the mean of its two sides."]}, "run_times": {"this_property": ["The learned potential PET-OMat, first guess at the structure, which DFT may not use (4 atoms): 8 s on 4 vCPUs (AMD EPYC).", "The learned potential PET-OMat, screening and relaxations of candidate slabs, 3 runs (at most 112 atoms): from 31 s (1 face) to 93 s (13 faces) on 16 vCPUs, summing to 3.0 min.", "r²SCAN relaxation in a fixed cell, 4 runs (cell with vacuum): from 15 s (16 atoms, 63 k-points, 4 steps) to 3.0 min (40 atoms, 30 k-points, 12 steps) on 16 vCPUs (AMD EPYC), summing to 6.0 min.", "r²SCAN single point, 6 runs: from 12 s (8 atoms, 1,248 k-points) to 2.0 min (24 atoms, 104 k-points, cell with vacuum) on 16 vCPUs (AMD EPYC), summing to 6.2 min.", "r²SCAN single point, 2 runs (4 atoms): 34 s (2,340 k-points) and 47 s (2,288 k-points) on 4 vCPUs (AMD EPYC).", "Together these used 4.2 vCPU-hours.", "These runs were for 4 cuts of its faces together."]}}